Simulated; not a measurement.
{"formula": "Cu2PdF6", "space_group": "C2/c", "property": "altermagnetism and spin splitting", "method": {"name": "r²SCAN+U (U = 3 eV on Cu)", "program": "dft", "known_error": "Its classing of a given order agreed with a second analysis for all 137 antiferromagnets in our tests, so it is as sure as the calculated order and structure."}, "notes": ["The remaining notes are on the crystal's structure and ground state.", "In our tests on five chlorides and bromides, the gap in r²SCAN with a U was up to 1.5 eV too narrow. We have tested no fluoride, whose gap may be several eV too narrow.", "r²SCAN+U can choose the wrong magnetic order, or give one to a crystal that really has none.", "Where Cu is beyond divalent, the gap and the moments can be false: r²SCAN with a U gave both to LaCuO₃, whose films are paramagnetic metals (Wang et al., arXiv:2504.07369, 2025)."], "caution": "The crystal's structure or ground state is in some doubt; see the notes after the results.", "structure": {"cell": {"a": 9.18, "b": 9.107, "c": 6.741, "beta": 115.09}, "sites": [["Cu", "8f", 0.1296, 0.1011, 0.1425], ["Pd", "4e", 0, 0.451, 0.25], ["F", "8f", 0.1003, 0.0708, 0.4622], ["F", "8f", 0.1444, 0.3929, 0.7318], ["F", "8f", 0.14, 0.3041, 0.2046]], "relaxed_in": "r²SCAN+U (U = 3 eV on Cu)", "starting_structure": "a calculated one from the Alexandria database"}, "values": {"is_altermagnet": false, "largest_spin_moment_within_a_sphere_μB": 0.77, "best_other_order_less_best_altermagnet_meV_per_magnetic_atom": -3.9}, "ground_state": {"method": "r²SCAN+U", "program": "dft", "energy_above_hull_meV_per_atom": 118, "magnetic_order": "antiferromagnetic"}, "notes_on_the_results": {"notes": ["In the calculated order, spins are opposed in all of the Cu–Cu pairs at 2.98 Å and in all at 3.27 Å. The real crystal's pattern can be another.", "It isn't an altermagnet, since a translation takes one spin's atoms to the other's, which makes the two spins' bands the same at every k-point. Of the orders that were searched, the best altermagnet lies 3.9 meV per Cu higher. That compares the best order of each sort on the structure and k-points of the search's rougher runs, and so leaves out what each gains by relaxing.", "The remaining notes are on the crystal's structure and ground state.", "The crystal's relaxation moved far from the starting structure."]}}